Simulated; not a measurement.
{"formula": "Cu2ScInO4", "space_group": "P-3m1", "property": "point defect", "of": {"defect": "interstitial H"}, "method": {"name": "r²SCAN supercell at one k-point, searched from several starting structures in PBEsol, corrected for its size, and set against HSE06's band edges", "program": "VASP 6.6.1, with our DFT code for the band edges and the permittivity, and pydefect 0.10.1 for the correction", "known_error": "Hydrogen's levels were 0.07 eV from measured ones on average in eight semiconductors; formation energies were 0.5 eV off for Schottky and Frenkel pairs, nearly all in halides, and a like calculation of neutral oxygen vacancies was 0.8 eV off."}, "notes": ["Charges from +1 to −1 were calculated, in a supercell of 72 atoms whose images lie 9.8 Å apart. There, at one mean-value k-point, away from Γ, VASP relaxed 14 defect structures with PBEsol, and then, with r²SCAN, the best at each charge that the defect held. A relaxation stops, often at its first step in the second functional, once it is predicted to gain under 4 meV more in the first or 8 meV in the second, and that gain is counted. One that runs out of steps may have up to 50 meV left. The size correction (after Kumagai and Oba) uses a static permittivity of 7.3 to 12.2 by axis.", "H₂ and O₂ are taken as no richer than at 1000 K and 1 bar, and all else is at 0 K. Steam and hydrogen's other gaseous compounds are counted only as solids at 0 K, so in a crystal that hydrogen reduces easily the true formation energy is higher.", "Only its likeliest places were calculated, so a lower one may have been missed. Only the nearest neighbours are listed, so longer bonds may be left out.", "The remaining notes are on the crystal's structure and ground state.", "r²SCAN binds monovalent Cu in oxides too weakly against divalent Cu and the metal, by about 0.1 eV for each Cu atom in our test against measurement. So it makes Cu₂O unstable against CuO and Cu, though the real one is stable.", "r²SCAN puts Cu's and Ag's filled d levels too high, so such a compound's gap is typically 0.8 to 1.5 eV too narrow, and can close."], "caution": "Some of these results are doubtful; see the notes after them.", "structure": {"cell": {"a": 3.26, "c": 11.46}, "sites": [["Cu", "2d", "1/3", "2/3", 0.2455], ["Sc", "1a", 0, 0, 0], ["In", "1b", 0, 0, 0.5], ["O", "2d", "1/3", "2/3", 0.0871], ["O", "2d", "1/3", "2/3", 0.4056]], "relaxed_in": "r²SCAN", "starting_structure": "a calculated one from the Open Quantum Materials Database"}, "values": {"host_band_gap_eV": 2.11, "stable_charges": [1, 0], "transition_levels": [{"charges": "+1/0", "above_valence_band_eV": 1.14, "below_conduction_band_eV": 0.97}], "formation_energy_with_fermi_level_at_valence_band_top_eV": {"+1": 0.56, "0": 1.69, "-1": 3.87}, "formation_energy_with_fermi_level_in_mid_gap_eV": 1.61, "growth_for_these_energies": {"favours_the_defect": "most", "chemical_potentials_from_elements_at_0_K_eV": {"H": -0.9}, "in_equilibrium_with": ["the phases into which the crystal would decompose, in its place", "elemental Cu", "solid CuO from the Materials Project", "solid In₂O₃ from the Materials Project", "solid InO(OH) from the Materials Project"]}, "unpaired_electrons": {"+1": 0, "0": 1}, "capture_of_a_carrier": {"charge_before": 0, "captures": "hole", "zero_phonon_line_eV": 1.13, "relaxation_energy_eV": 0.31, "mean_phonon_energy_meV": null, "huang_rhys_factor": null, "classical_barrier_to_nonradiative_capture_eV": null, "emission_peak_if_radiative_eV": 0.83, "emission_width_at_300_K_eV": 0.37}}, "ground_state": {"method": "r²SCAN", "program": "our DFT code", "energy_above_hull_meV_per_atom": 19, "magnetic_order": "none"}, "notes_on_the_results": {"notes": ["Aligned by the mean electrostatic potential, HSE06's valence-band top lies 0.74 eV below r²SCAN's, and its conduction-band bottom 0.28 eV above r²SCAN's, whose gap is 1.09 eV with the supercell's settings. Unless it is said below, a deep level stays put while those edges move, so its depth changes by that edge's shift.", "No negative state was found to be stable in the gap (though the crossing (0/−1) lies only 0.07 eV inside the conduction band).", "At a charge of +1, it has 1 O at 1.00 Å. At a charge of 0, with one unpaired electron and 67% of the atoms' spin on three Cu, it has 3 Cu at 1.73 Å.", "These energies put the crystal 19 meV per atom above its competing phases of other formulas, which is within the functional's error, so it is taken as level with them, which narrows the chemical potentials' range or fixes them. From H₂ gas at 1000 K and 1 bar, whatever else that would form, H⁺ costs 0.36 eV with the Fermi level at the valence-band top.", "At a charge of 0 the defect can capture a hole from the valence-band top, which frees 1.13 eV. The atoms then rearrange, by 5.0 amu^½ Å in mass-weighted distance, and give 0.31 eV to phonons, so the emission peaks at 0.83 eV. Of that relaxation, 0.14 eV is the correction for the cell's size, mostly for the ions' polarisation beyond it. The motion and its forces are only those within the cell. An atom moves by 1.5 Å or more, so that distance is too long if a like site lies nearer. By the forces that set off that motion, the phonons' mean energy is 68 meV, and so the Huang–Rhys factor is 4.5. That makes the band 0.34 eV wide at half its height in the cold, and 0.37 eV at 300 K. The two states' parabolas cross 0.56 eV up, which is the classical barrier to capture without light. Any error in HSE06's gap passes into these energies. One pair of parabolas doesn't describe so long a move, so the phonons' energy, the Huang–Rhys factor and the barrier can't be trusted. In our tests in GaN, this method's emission peaks were 0.15 to 0.9 eV too low."]}, "run_times": {"this_property": ["Our DFT code, r²SCAN single point (8 atoms, 98 k-points): 5 s on 4 vCPUs (Intel Xeon).", "Our DFT code, HSE06 single point with band energies (8 atoms, 192 k-points, bands at 4 k-points): 53 s on 16 vCPUs (Intel Xeon).", "Our DFT code, r²SCAN single point with band energies (8 atoms, 225 k-points, bands at 4 k-points): 4 s on 4 vCPUs (Intel Xeon).", "Our DFT code, r²SCAN DFPT Γ-point phonons, permittivity and Born charges with their ground state (8 atoms, 192 k-points, further k-points of its own for the field's response): 23 s on 16 vCPUs (AMD EPYC).", "pydefect, finite-size charge corrections, 16 runs: 2 to 3 s each on 4 vCPUs (Intel Xeon), summing to 33 s.", "Its runs, timed or not, include those on the perfect crystal, and any on an element, but not those behind its hull of competing phases."]}}